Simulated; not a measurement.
{"material": "amorphous B₆₆H₃₄ at 1.306 g/cm³", "family": "covalent amorphous films", "design": {"base": "B", "second": "H", "second_percent": 34, "third": null, "third_percent": 0, "fourth": null, "fourth_percent": 0, "packing": 65}, "nominal_atomic_percent": {"B": 66.0, "H": 34.0}, "method": "One cell of this glass, which learned potentials quenched from the melt and DFT then relaxed. One cell's values scatter about the glass's. Springs hindered gas molecules from forming while it was hot, and where there is Si they also hinder any O from bonding to C or H. The density is an input. So fast a quench leaves far more dangling bonds than a real film has, and the composition may really crystallise or unmix. VASP then calculated the cells in r²SCAN+rVV10 at one k-point, without spin. A cell counts as relaxed if no force is over 0.15 eV/Å. A learned potential proposes how the ions follow a strain or a field, and directions in which it slides are pinned. That can leave one cell's modulus a fifth too high. The moduli are Voigt's averages, an upper bound. Neighbours are counted within 0.4 Å of the sum of their covalent radii but not across four-membered rings, and their means are over the atoms other than hydrogen. The mean bond length averages each kind of bond's median, and leaves out bonds to hydrogen. The formation energy is from the elements' crystals and molecules, whose runs had their own cutoff and k-meshes, with no correction. The electrons' responses are plain r²SCAN's. The spectrum is of independent electrons on a finer mesh, with the empty bands raised by HSE06's shift. The index is at 633 nm, from ε∞ in a finite field, with that spectrum's dispersion. A defect's absorption can pull a cell's index below √ε∞.", "check_against_measurements": {"summary": "Against measurements on deposited films, at their measured densities, this method's mean error, and its root-mean-square error in a change, were: Young's modulus 15% high and 31% (9 cases, and 4 with no value); index 31% high and 76% (10 cases, and 7 with no value); dielectric constant κ 4% low and 23% (13 cases, and 1 with no value). Over amorphous materials of all sorts, they were 1% high and 2% for 50 bond lengths, and 1% high and 13% for 53 coordination numbers. The index did no better than predicting no change. No formation energy or thermal conductivity was compared.", "properties": {"Young's modulus": {"bar": "missed, with an error in a change of 31%, against a bar of 22% and 143% for predicting no change", "least_change_taken_as_resolved": "37%"}, "dielectric constant κ": {"bar": "missed, with an error in a change of 23%, against a bar of 15% and 40% for predicting no change", "least_change_taken_as_resolved": "27%"}, "mean bond length": {"bar": "missed, with an error in a change of 2.7% among films, against a bar of 2% and 22% for predicting no change", "least_change_taken_as_resolved": "4%"}, "mean coordination number": {"bar": "missed, with an error in a change of 13% (15% among films), against a bar of 10% and 69% for predicting no change", "least_change_taken_as_resolved": "17%"}}, "failed": {"refractive index": "an error in a change of 76%, against a bar of 3.5% and 18% for predicting no change"}}, "atoms_in_the_cell": {"B": 87, "H": 45}, "density_g_per_cm3": 1.306, "youngs_modulus_gpa": 63.365, "mean_coordination": 6.161, "mean_bond_length_angstrom": 1.791, "formation_energy_ev_per_atom": 0.04, "pressure_gpa": -1.601, "static_dielectric_constant": 5.756, "refractive_index": 2.172, "bulk_modulus_gpa": 33.178, "shear_modulus_gpa": 26.811, "electronic_dielectric_constant": 4.959, "hse06_gap_between_levels_at_gamma_ev": 0.854, "failures": [], "structure_from_the_learned_potential": {"cubic_cell_side_angstrom": 10.782, "positions_angstrom": {"B": [[4.656, 3.833, 6.37], [7.731, 1.61, 2.355], [2.24, 1.639, 0.771], [9.662, 5.362, 8.764], [0.121, 10.747, 7.263], [1.996, 4.793, 5.862], [0.481, 0.32, 5.522], [7.072, 9.834, 3.387], [6.712, 10.602, 4.962], [2.638, 1.936, 5.428], [8.319, 7.157, 0.006], [8.448, 1.699, 6.574], [10.706, 8.744, 10.103], [0.871, 0.281, 3.818], [6.255, 9.184, 6.022], [9.647, 3.751, 8.238], [3.359, 9.798, 5.234], [10.157, 1.087, 4.496], [6.069, 8.704, 4.261], [0.726, 0.722, 0.692], [8.987, 8.703, 10.139], [1.187, 0.221, 8.61], [8.7, 6.576, 7.952], [4.566, 9.66, 6.681], [8.701, 1.338, 3.775], [9.182, 1.042, 9.293], [1.139, 1.084, 2.292], [0.063, 9.42, 6.045], [3.18, 2.937, 4.095], [0.875, 10.185, 10.207], [0.589, 7.662, 8.903], [2.267, 10.647, 0.478], [7.946, 9.849, 6.258], [1.663, 3.37, 4.846], [5.547, 9.218, 2.611], [8.359, 10.724, 2.607], [9.252, 9.046, 5.392], [2.575, 10.362, 9.524], [8.6, 2.731, 9.234], [0.307, 2.796, 7.507], [6.009, 1.668, 2.863], [9.62, 3.131, 6.58], [4.265, 6.957, 5.581], [3.261, 8.118, 4.562], [4.449, 2.399, 5.302], [8.2, 5.919, 9.524], [6.685, 0.2, 2.075], [7.402, 8.872, 10.086], [9.787, 5.964, 10.604], [8.073, 7.618, 9.124], [3.128, 4.294, 7.146], [6.008, 7.408, 5.363], [10.204, 1.438, 6.432], [2.119, 2.49, 2.326], [5.109, 7.973, 6.806], [1.216, 2.002, 8.878], [0.514, 7.146, 10.587], [5.852, 1.484, 4.676], [0.398, 5.97, 9.31], [10.425, 6.665, 7.876], [7.619, 1.257, 5.21], [3.433, 8.361, 6.317], [5.618, 0.091, 3.502], [8.554, 10.46, 4.394], [9.876, 7.77, 0.56], [3.393, 0.959, 10.384], [3.465, 2.576, 6.816], [9.122, 0.385, 7.505], [10.344, 10.049, 4.519], [2.721, 1.209, 8.794], [4.459, 4.063, 4.599], [2.243, 0.327, 5.034], [9.632, 8.243, 8.419], [4.41, 9.287, 3.839], [1.823, 3.179, 6.616], [2.522, 2.492, 10.009], [9.492, 9.461, 7.167], [3.723, 5.251, 5.719], [7.875, 1.456, 8.233], [10.308, 2.374, 9.062], [4.839, 7.458, 3.986], [8.155, 3.099, 7.588], [5.062, 10.158, 5.134], [7.271, 2.367, 3.885], [0.089, 0.904, 9.866], [0.847, 2.329, 10.621], [2.809, 4.648, 4.311]], "H": [[0.592, 3.217, 4.342], [6.352, 10.721, 0.972], [5.252, 2.33, 2.251], [5.347, 4.378, 3.877], [3.585, 1.595, 7.83], [9.887, 7.985, 1.73], [5.694, 3.973, 6.915], [1.555, 8.085, 8.37], [6.792, 0.989, 8.435], [0.222, 3.272, 0.218], [8.962, 7.958, 5.013], [0.352, 9.778, 3.526], [7.279, 3.839, 7.324], [3.335, 2.437, 2.891], [1.255, 5.145, 9.345], [2.257, 7.759, 4.042], [3.1, 4.754, 8.238], [9.697, 3.838, 5.628], [6.887, 6.614, 5.393], [4.586, 10.418, 7.581], [1.737, 3.591, 2.127], [0.884, 8.582, 6.071], [7.476, 7.074, 0.843], [1.443, 6.986, 0.532], [9.795, 5.098, 0.646], [8.146, 3.158, 10.239], [5.329, 7.52, 7.88], [1.151, 5.603, 6.026], [2.672, 9.915, 1.335], [0.038, 6.57, 6.768], [6.345, 9.218, 10.475], [3.191, 9.408, 9.202], [3.056, 3.541, 9.947], [4.925, 6.765, 3.023], [2.54, 8.131, 7.054], [7.385, 3.524, 4.123], [2.56, 5.323, 3.364], [8.122, 6.448, 6.927], [8.109, 2.222, 1.414], [4.565, 0.964, 10.578], [5.537, 8.665, 1.578], [8.864, 0.435, 10.265], [9.182, 10.256, 1.9], [6.976, 8.26, 8.926], [7.281, 5.196, 9.707]]}}, "structure_relaxed_by_dft": {"cubic_cell_side_angstrom": 10.782, "positions_angstrom": {"B": [[4.67, 3.856, 6.337], [7.731, 1.559, 2.317], [2.219, 1.595, 0.806], [9.654, 5.337, 8.79], [0.13, 10.742, 7.224], [2.029, 4.858, 5.815], [0.393, 0.267, 5.363], [7.073, 9.788, 3.318], [6.754, 10.531, 4.877], [2.644, 2.021, 5.321], [8.303, 7.119, 0.026], [8.449, 1.655, 6.544], [10.682, 8.737, 10.144], [1.204, 0.951, 3.947], [6.303, 9.235, 6.159], [9.645, 3.743, 8.245], [3.382, 9.863, 5.342], [10.251, 1.215, 4.434], [6.1, 8.767, 4.367], [0.735, 0.644, 0.7], [8.941, 8.697, 10.155], [1.197, 0.201, 8.607], [8.708, 6.561, 7.968], [4.58, 9.753, 6.745], [8.73, 1.254, 3.741], [9.193, 0.973, 9.256], [1.184, 1.052, 2.24], [0.055, 9.397, 5.977], [3.256, 3.041, 4.045], [0.91, 10.13, 10.213], [0.59, 7.65, 8.957], [2.309, 10.588, 0.464], [7.97, 9.812, 6.508], [1.699, 3.48, 4.767], [5.591, 9.095, 2.672], [8.349, 10.686, 2.527], [9.158, 9.048, 5.412], [2.595, 10.344, 9.509], [8.616, 2.696, 9.226], [0.333, 2.728, 7.456], [5.985, 1.609, 2.801], [9.648, 3.094, 6.586], [4.249, 7.016, 5.64], [3.266, 8.212, 4.615], [4.456, 2.425, 5.249], [8.18, 5.912, 9.542], [6.666, 0.182, 1.988], [7.348, 8.808, 10.142], [9.765, 5.956, 10.633], [8.055, 7.603, 9.135], [3.121, 4.319, 7.097], [6.012, 7.462, 5.442], [10.208, 1.405, 6.425], [2.362, 2.538, 2.25], [5.101, 8.042, 6.868], [1.182, 1.979, 8.892], [0.481, 7.141, 10.646], [5.798, 1.375, 4.648], [0.382, 5.963, 9.371], [10.431, 6.646, 7.91], [7.653, 1.196, 5.171], [3.432, 8.431, 6.382], [5.555, 0.017, 3.388], [8.41, 10.4, 4.326], [9.822, 7.781, 0.59], [3.409, 0.927, 10.388], [3.458, 2.619, 6.755], [9.106, 0.339, 7.498], [10.225, 9.934, 4.407], [2.718, 1.219, 8.815], [4.525, 4.127, 4.58], [2.294, 0.352, 5.017], [9.632, 8.218, 8.444], [4.428, 9.388, 3.911], [1.804, 3.215, 6.527], [2.486, 2.495, 10.042], [9.554, 9.439, 7.184], [3.759, 5.312, 5.702], [7.879, 1.412, 8.247], [10.304, 2.352, 9.108], [4.849, 7.566, 4.043], [8.147, 3.045, 7.568], [5.097, 10.281, 5.202], [7.247, 2.279, 3.863], [0.081, 0.866, 9.828], [0.809, 2.306, 10.637], [2.875, 4.728, 4.273]], "H": [[0.657, 3.416, 4.195], [6.326, 10.65, 0.906], [5.262, 2.337, 2.208], [5.428, 4.441, 3.879], [3.53, 1.649, 7.824], [9.831, 8.04, 1.752], [5.681, 3.992, 6.922], [1.588, 8.043, 8.474], [6.798, 0.965, 8.476], [0.211, 3.23, 0.312], [8.859, 7.967, 5.01], [10.642, 9.512, 3.383], [7.29, 3.809, 7.327], [3.48, 2.387, 2.891], [1.279, 5.18, 9.366], [2.272, 7.879, 4.061], [3.107, 4.738, 8.204], [9.715, 3.789, 5.625], [6.859, 6.641, 5.48], [4.57, 10.478, 7.675], [1.815, 3.577, 2.159], [0.858, 8.54, 5.955], [7.414, 7.076, 0.831], [1.439, 7.052, 0.572], [9.761, 5.113, 0.698], [8.108, 3.13, 10.204], [5.344, 7.596, 7.942], [1.196, 5.677, 5.933], [2.726, 9.881, 1.331], [0.07, 6.55, 6.816], [6.27, 9.039, 10.558], [3.245, 9.412, 9.185], [3.052, 3.531, 10.028], [4.936, 6.865, 3.091], [2.542, 8.235, 7.121], [7.302, 3.438, 4.098], [2.639, 5.419, 3.335], [8.12, 6.396, 6.955], [8.075, 2.214, 1.39], [4.579, 0.973, 10.58], [5.485, 8.571, 1.628], [8.832, 0.312, 10.187], [9.15, 10.22, 1.798], [6.929, 8.16, 8.951], [7.236, 5.197, 9.652]]}}, "run_times": ["melt and quenches on learned NEPs in LAMMPS, and an anneal on PET-MAD-S 1.6, 6 runs (130 to 132 atoms): 7,586 to 12,873 s each on 4 vCPUs (AMD EPYC).", "r²SCAN+rVV10 relaxation in VASP, 4 runs (130 to 132 atoms): 491 to 1,423 s each on 16 vCPUs (AMD EPYC, Intel Xeon).", "r²SCAN response to a field in VASP, 3 runs (130 to 132 atoms): 915 to 1,431 s each on 16 vCPUs (AMD EPYC).", "r²SCAN response to a field in VASP (again, by damped steps, as the Born charges had missed their sum rule), 3 runs (130 to 132 atoms): 2,163 to 4,409 s each on 16 vCPUs (AMD EPYC).", "r²SCAN+rVV10 force constants in VASP, with no result: 401 s on 16 vCPUs (AMD EPYC).", "r²SCAN+rVV10 elastic constants in VASP, with no result: 298 s on 16 vCPUs (Intel Xeon).", "HSE06 levels in VASP, 3 runs (130 to 132 atoms): 72 to 78 s each on 16 vCPUs (AMD EPYC, Intel Xeon).", "r²SCAN optical spectrum in VASP, 3 runs (130 to 132 atoms): 284 to 379 s each on 16 vCPUs (AMD EPYC).", "r²SCAN+rVV10 force constants in VASP, 2 runs (132 atoms): 1,042 to 1,216 s each on 16 vCPUs (AMD EPYC).", "r²SCAN+rVV10 elastic constants in VASP, 3 runs (130 to 132 atoms): 688 to 1,419 s each on 16 vCPUs (AMD EPYC, Intel Xeon)."]}